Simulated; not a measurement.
{"formula": "NaCrS2", "space_group": "R-3m", "property": "refractive index and optical absorption", "method": {"name": "r²SCAN by independent particles, moved to HSE06's gap, without excitons, local fields, phonons or spin–orbit coupling", "program": "dft", "known_error": "We have no test on magnets, and in our tests on 54 other crystals with direct gaps over 1.2 eV, it missed the refractive index measured below the gap by 3% on average."}, "notes": ["In a magnet one shift for all transitions is crude, and those within an ion's own shell, which colour many such crystals, are missing.", "HSE06 can open a false gap in a magnetic chalcogenide, pnictide or intermetallic compound of V, Cr, Fe, Co or Ni that is really a metal, or make a real gap far too wide: in one of our tests three times the measured one.", "The onsets share the error of HSE06's gap. In our tests on 44 magnetic insulators of 3d metals, HSE06 missed the measured gap, mostly an edge of absorption, by 0.7 eV on average, and was usually too wide.", "Coordinates of k are in the reciprocal axes of the conventional cell.", "The remaining notes are on the crystal's structure and ground state.", "r²SCAN can choose the wrong magnetic order, or give one to a crystal that really has none."], "caution": "Some of these results are doubtful; see the notes after them.", "structure": {"cell": {"a": 3.578, "c": 19.336}, "sites": [["Na", "3a", 0, 0, 0], ["Cr", "3b", 0, 0, 0.5], ["S", "6c", 0, 0, 0.2336]], "relaxed_in": "r²SCAN", "starting_structure": "a measured one from the Crystallography Open Database"}, "values": {"refractive_index_at_long_wavelengths": 2.52, "electronic_permittivity": 6.37, "refractive_index_at_589_nm": 2.75, "refractive_index_at_589_nm_by_polarisation": {"across c": 2.86, "along c": 2.52}, "birefringence_at_long_wavelengths": 0.255, "birefringence_at_589_nm": 0.34, "abbe_number": null, "onset_of_direct_absorption_at_1_per_μm_eV": 2.85, "onset_above_band_gap_eV": 0.5, "onset_of_direct_absorption_at_10_per_μm_eV": 2.97, "direct_absorption_at_589_nm_per_μm": 0, "efficiency_of_an_ideal_solar_cell_0.5_μm_thick_by_direct_absorption_percent": 5.1}, "ground_state": {"method": "r²SCAN", "program": "dft", "energy_above_hull_meV_per_atom": 0, "magnetic_order": "ferromagnetic", "kind_of_order_is_decided_in_this_method": false}, "notes_on_the_results": {"notes": ["Every transition is moved up by 0.94 eV, which makes the least direct gap 2.83 eV, as in HSE06. The band gap in HSE06 is 2.35 eV, and without phonons nothing is absorbed between the two.", "The transition across r²SCAN's least direct gap, at a point near k = (0.23, 0, 0.96), is weak: its Kane energy 2|p|²/m is 0.35 eV, as a mean over polarisations (0.01 across c and 1.0 along c). The first transition at that point whose mean Kane energy is 1 eV or more lies 0.84 eV higher.", "The polarisations' onsets lie close together: their spread, from where one reaches 1 per μm to where all do, is 0.05 eV.", "Up to 10 eV, the mean ε₂, smoothed, has peaks of 8.0 at 3.8 eV and 9.0 at 5.4 eV.", "The mean index rises by 0.2479 from 656 to 486 nm, for an Abbe number of 7.1, which doesn't count, since with phonons the crystal would absorb some of that light across its indirect gap.", "Sunlight (AM1.5G) offers 8.3 mA/cm² above the band gap of 2.35 eV, of which a film 500 nm thick on a mirror, with no reflection at its front, absorbs 2.7 by direct transitions. With only the radiative loss of a perfect absorber with that gap, a film's efficiency would be 5.1%. With so indirect a gap a real film also absorbs with a phonon's help, as silicon does, and could be far more efficient.", "The remaining notes are on the crystal's structure and ground state.", "The magnetic order is undecided, since the lowest states are too close to rank with confidence.", "The gap depends on the order: in r²SCAN and on the same k-points, another state, with opposed spins and no net moment, has a gap that is 0.19 eV wider.", "Without a U, the gap in r²SCAN of a compound with moments on an open d shell can be several times too narrow."]}, "run_times": {"this_property": ["HSE06 single point with band energies (4 atoms, 108 k-points, bands at 7 k-points, spin-polarised): 12 s on 16 vCPUs (AMD EPYC).", "r²SCAN single point with independent-particle optics, 2 runs (4 atoms, 578 k-points, spin-polarised): 13 s (1 k-point for the optics, 12 empty bands) and 4.6 min (20 empty bands) on 4 vCPUs.", "Together these used 22 vCPU-minutes."]}}